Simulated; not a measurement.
{"material": "amorphous B₅₀Si₅₀ oxide", "family": "silicate glasses and oxynitrides", "design": {"base": "B", "second": "Si", "second_percent": 50, "third": null, "third_percent": 0, "fourth": null, "fourth_percent": 0, "nitrogen": 0}, "nominal_atomic_percent": {"B": 18.18, "O": 63.64, "Si": 18.18}, "method": "One cell of this glass, which learned potentials quenched from the melt and DFT then relaxed. One cell's values scatter about the glass's. Springs kept the hot anions from pairing. So fast a quench leaves more disorder than a real glass has, and the composition may really crystallise or unmix. VASP then calculated the cells in r²SCAN+rVV10 at one k-point, without spin. A learned potential proposes how the ions follow a strain or a field, and directions in which it slides are pinned. That can leave one cell's modulus a fifth too high. The moduli are Voigt's averages, an upper bound. Neighbours are counted within 1.32 times the cation's usual distance to its three nearest anions, and their means are over the cations. The mean bond length averages each kind of bond's median. The formation energy is from the elements' crystals and molecules, with no correction. The electrons' responses are plain r²SCAN's. The spectrum is of independent electrons on a finer mesh, with the empty bands raised by HSE06's shift. Tauc's line is fitted where α is 30,000 to 200,000 per cm, and no gap is given where it ends well below the cells' lowest transitions. The index is at 633 nm, from ε∞ in a finite field, with that spectrum's dispersion.", "check_against_measurements": {"summary": "Against measurements on dense films and bulk glasses of oxides and oxynitrides, this method's mean error, and its root-mean-square error in a change, were: density 1% low and 5% (45 cases); Young's modulus 18% low and 21% (29 cases); index 1% high and 3% (34 cases); dielectric constant κ 3% low and 37% (76 cases); Tauc gap 13% low and 23% (31 cases, and 1 with no value). Over amorphous materials of all sorts, they were 1% high and 2% for 50 bond lengths, and 1% high and 13% for 53 coordination numbers. No formation energy or thermal conductivity was compared.", "properties": {"density": {"bar": "met", "least_change_taken_as_resolved": "12%"}, "Young's modulus": {"bar": "missed, with an error in a change of 21% (23% among films), against a bar of 11% and 64% for predicting no change", "least_change_taken_as_resolved": "26%"}, "refractive index": {"bar": "missed, with an error in a change of 4.1% among films, against a bar of 3.5% and 19% for predicting no change", "least_change_taken_as_resolved": "7%"}, "dielectric constant κ": {"bar": "missed, with an error in a change of 37% (45% among films), against a bar of 15% and 90% for predicting no change", "least_change_taken_as_resolved": "57%"}, "Tauc gap": {"bar": "missed, with an error in a change of 23%, against a bar of 9% and 39% for predicting no change", "least_change_taken_as_resolved": "26%"}, "mean bond length": {"bar": "missed, with an error in a change of 2.7% among films, against a bar of 2% and 22% for predicting no change", "least_change_taken_as_resolved": "4%"}, "mean coordination number": {"bar": "missed, with an error in a change of 13% (15% among films), against a bar of 10% and 69% for predicting no change", "least_change_taken_as_resolved": "17%"}}}, "atoms_in_the_cell": {"B": 18, "O": 63, "Si": 18}, "density_g_per_cm3": 2.125, "youngs_modulus_gpa": 37.601, "mean_coordination": 3.5, "mean_bond_length_angstrom": 1.511, "formation_energy_ev_per_atom": -2.752, "static_dielectric_constant": 3.866, "refractive_index": 1.479, "tauc_gap_ev": 8.115, "bulk_modulus_gpa": 19.981, "shear_modulus_gpa": 15.847, "electronic_dielectric_constant": 2.163, "hse06_gap_between_levels_at_gamma_ev": 7.175, "failures": [], "structure_from_the_learned_potential": {"cubic_cell_side_angstrom": 11.071, "positions_angstrom": {"B": [[7.908, 4.016, 0.01], [9.311, 8.179, 4.799], [6.889, 5.781, 9.518], [2.684, 5.431, 9.191], [4.48, 0.89, 3.094], [2.48, 6.369, 0.391], [5.048, 2.574, 9.436], [2.386, 0.964, 7.765], [7.59, 7.803, 0.834], [0.381, 6.102, 1.91], [3.249, 3.28, 8.077], [5.695, 4.978, 2.743], [9.174, 2.864, 7.717], [9.26, 5.944, 0.11], [5.269, 2.944, 4.234], [1.035, 2.239, 10.569], [6.811, 1.897, 10.78], [2.316, 5.999, 5.602]], "O": [[4.683, 10.622, 3.259], [7.778, 2.669, 0.266], [8.965, 9.464, 4.497], [1.352, 1.664, 9.545], [0.695, 2.77, 0.624], [7.845, 6.011, 8.559], [6.874, 5.521, 3.181], [10.251, 6.013, 7.358], [2.426, 4.308, 8.445], [4.745, 1.691, 4.157], [4.332, 8.051, 2.682], [10.983, 9.183, 2.163], [9.955, 1.768, 7.827], [4.042, 1.386, 1.9], [10.647, 10.639, 9.099], [4.366, 8.878, 9.289], [8.128, 6.814, 0.082], [6.943, 4.659, 10.331], [1.816, 4.87, 4.997], [6.176, 0.928, 0.444], [0.248, 10.668, 4.303], [5.195, 3.781, 3.157], [0.153, 5.29, 2.961], [10.638, 3.435, 4.784], [1.223, 0.466, 7.222], [7.542, 5.292, 5.735], [5.108, 7.651, 7.192], [2.172, 5.485, 10.468], [4.178, 2.24, 10.467], [2.76, 2.227, 7.379], [8.5, 8.692, 1.382], [3.315, 6.492, 8.644], [1.021, 0.548, 1.992], [1.627, 6.432, 1.476], [10.006, 10.541, 6.62], [10.309, 6.732, 1.323], [4.593, 3.326, 8.409], [4.987, 5.645, 1.796], [3.813, 10.74, 10.969], [9.223, 1.049, 4.72], [10.083, 2.216, 2.555], [1.473, 3.005, 3.093], [5.757, 6.558, 9.539], [0.232, 8.267, 8.12], [8.163, 2.941, 6.795], [8.611, 7.159, 4.24], [1.845, 9.417, 9.833], [3.607, 7.151, 0.349], [10.04, 5.979, 10.011], [10.559, 8.67, 10.683], [5.862, 3.286, 5.421], [6.355, 2.177, 9.502], [3.28, 0.108, 8.4], [2.294, 9.585, 3.123], [8.957, 4.66, 0.59], [3.94, 8.858, 5.098], [8.116, 3.254, 4.166], [6.236, 7.935, 0.976], [1.525, 6.832, 6.333], [10.397, 7.945, 5.595], [3.646, 6.253, 5.434], [6.033, 7.304, 4.858], [9.431, 3.872, 8.59]], "Si": [[4.656, 7.517, 5.669], [10.079, 8.397, 1.104], [4.652, 7.4, 8.713], [4.848, 7.217, 1.416], [9.878, 10.692, 5.038], [4.539, 1.008, 0.41], [7.417, 3.687, 5.583], [7.264, 6.333, 4.525], [9.387, 5.489, 8.614], [3.82, 9.298, 3.543], [0.876, 10.261, 2.887], [3.309, 10.062, 9.578], [10.759, 0.391, 7.714], [0.06, 7.27, 6.865], [9.512, 2.483, 4.055], [0.561, 2.088, 2.113], [0.784, 4.183, 3.997], [0.299, 9.235, 9.413]]}}, "structure_relaxed_by_dft": {"cubic_cell_side_angstrom": 11.01, "positions_angstrom": {"B": [[7.884, 3.956, 0.064], [9.268, 8.125, 4.746], [6.847, 5.696, 9.498], [2.708, 5.424, 9.017], [4.483, 0.863, 3.127], [2.434, 6.272, 0.301], [5.085, 2.531, 9.401], [2.439, 0.962, 7.665], [7.491, 7.768, 0.826], [0.339, 6.041, 1.888], [3.324, 3.261, 7.935], [5.619, 4.934, 2.732], [9.154, 2.867, 7.709], [9.209, 5.923, 0.165], [5.223, 2.921, 4.281], [0.96, 2.362, 10.445], [6.817, 1.826, 10.762], [2.346, 5.927, 5.578]], "O": [[4.682, 10.526, 3.246], [7.77, 2.606, 0.328], [8.89, 9.411, 4.474], [1.351, 1.883, 9.397], [0.552, 2.791, 0.583], [7.809, 5.918, 8.538], [6.808, 5.494, 3.128], [10.202, 5.972, 7.328], [2.533, 4.348, 8.185], [4.758, 1.642, 4.206], [4.205, 7.968, 2.661], [10.901, 9.106, 2.18], [9.913, 1.754, 7.717], [4.036, 1.385, 1.942], [10.655, 10.616, 9.065], [4.416, 8.86, 9.25], [8.031, 6.748, 0.117], [6.902, 4.581, 10.324], [1.856, 4.805, 4.95], [6.161, 0.861, 0.48], [0.192, 10.692, 4.247], [5.13, 3.752, 3.198], [0.139, 5.274, 2.977], [10.576, 3.403, 4.786], [1.26, 0.471, 7.151], [7.452, 5.33, 5.711], [5.171, 7.621, 7.146], [2.186, 5.385, 10.294], [4.213, 2.227, 10.443], [2.841, 2.201, 7.236], [8.407, 8.678, 1.346], [3.284, 6.556, 8.552], [0.947, 0.544, 1.898], [1.552, 6.305, 1.358], [9.985, 10.45, 6.593], [10.19, 6.697, 1.339], [4.638, 3.278, 8.368], [4.892, 5.584, 1.783], [3.769, 10.678, 10.958], [9.093, 1.064, 4.765], [9.961, 2.191, 2.567], [1.426, 2.969, 3.038], [5.713, 6.476, 9.498], [0.24, 8.223, 8.066], [8.108, 3.019, 6.834], [8.591, 7.104, 4.155], [1.868, 9.326, 9.786], [3.538, 7.091, 0.301], [9.993, 5.976, 9.996], [10.498, 8.634, 10.63], [5.795, 3.297, 5.471], [6.386, 2.101, 9.472], [3.282, 0.129, 8.388], [2.258, 9.591, 3.126], [8.93, 4.62, 0.63], [3.875, 8.794, 5.09], [8.034, 3.283, 4.19], [6.137, 7.895, 0.973], [1.535, 6.765, 6.284], [10.358, 7.889, 5.536], [3.682, 6.186, 5.442], [6.01, 7.33, 4.765], [9.465, 3.829, 8.622]], "Si": [[4.661, 7.481, 5.638], [9.986, 8.367, 1.101], [4.67, 7.38, 8.658], [4.754, 7.156, 1.393], [9.782, 10.65, 5.025], [4.527, 0.991, 0.457], [7.346, 3.72, 5.614], [7.222, 6.323, 4.452], [9.368, 5.447, 8.604], [3.772, 9.237, 3.533], [0.836, 10.234, 2.853], [3.318, 10.006, 9.549], [10.742, 0.396, 7.657], [0.076, 7.22, 6.811], [9.414, 2.48, 4.072], [0.481, 2.082, 2.06], [0.78, 4.141, 3.982], [0.319, 9.18, 9.365]]}}, "run_times": ["melt and quench on the learned potential PET-MAD-S 1.6, 6 runs (99 atoms): 2,762 to 7,239 s each on 4 vCPUs (AMD EPYC, Intel Xeon).", "r²SCAN+rVV10 relaxation in VASP, 6 runs (99 atoms): 215 to 716 s each on 16 vCPUs (AMD EPYC, Intel Xeon).", "r²SCAN response to a field in VASP, 4 runs (99 atoms): 740 to 1,401 s each on 16 vCPUs (AMD EPYC, Intel Xeon).", "r²SCAN response to a field in VASP (again, by damped steps, as the Born charges had missed their sum rule), 3 runs (99 atoms): 1,922 to 1,981 s each on 16 vCPUs (AMD EPYC).", "r²SCAN+rVV10 force constants in VASP, 4 runs (99 atoms): 458 to 884 s each on 16 vCPUs (AMD EPYC, Intel Xeon).", "r²SCAN+rVV10 elastic constants in VASP, 6 runs (99 atoms): 448 to 1,184 s each on 16 vCPUs (AMD EPYC, Intel Xeon).", "HSE06 levels in VASP, 4 runs (99 atoms): 83 to 124 s each on 16 vCPUs (AMD EPYC, Intel Xeon).", "r²SCAN optical spectrum in VASP, 4 runs (99 atoms): 341 to 618 s each on 16 vCPUs (AMD EPYC, Intel Xeon)."]}